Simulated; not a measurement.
{"formula": "Rb4FeTeCl12", "space_group": "P4/mmm", "property": "magnetic ground state among collinear orders", "method": {"name": "r²SCAN+U+rVV10 (U = 2.5 eV on Fe)", "program": "dft", "known_error": "On oxides and halides with a U in our tests, it told rightly whether a magnet has a net moment or is an antiferromagnet in 158 of 184, missed measured ordered moments by 0.3 μB on average, and gave an order to 10 of 11 that really have none. Its competing phases and elements may have used any of our builds. Put on one zero, their energies agreed within 0.13 meV per atom in nine of ten, but about one magnetic run in fifty ended in another state."}, "notes": ["The moments are spins alone, and a site's is that within a sphere whose radius is about 0.4 of its atom's shortest bond.", "A label such as Cl1 counts that element's sites, in the structure's order.", "The values with spin–orbit coupling rest on a further run, with no atom moved and the spins started along c. All the others leave it out.", "The polarisation is averaged over about 0.1 eV.", "Moments that are too large can reverse the polarisation's sign, as they do in iron."], "caution": "Some of these results are doubtful; see the notes after them.", "structure": {"cell": {"a": 6.992, "c": 10.069}, "sites": [["Rb", "4i", 0, 0.5, 0.2288], ["Fe", "1a", 0, 0, 0], ["Te", "1d", 0.5, 0.5, 0.5], ["Cl", "2g", 0, 0, 0.2382], ["Cl", "2h", 0.5, 0.5, 0.253], ["Cl", "4j", 0.2403, 0.2403, 0], ["Cl", "4k", 0.2497, 0.2497, 0.5]], "relaxed_in": "r²SCAN+U+rVV10 (U = 2.5 eV on Fe)", "starting_structure": "a guess, made by putting other elements into another crystal's structure, and relaxing or resizing it with learned potentials"}, "values": {"magnetic_order": "ferromagnetic", "kind_of_order_is_decided_in_this_method": true, "net_moment_μB_per_formula_unit": 4.04, "magnetisation_T": 0.096, "site_moments_μB": {"Fe": 4.0, "Te": -0.08, "Cl1": 0.09, "Cl2": -0.07, "Cl3": 0.06, "Cl4": -0.08}, "spin_polarisation_at_fermi_level_percent": 73, "with_spin_orbit": {"sizes_of_spin_moments_μB": {"Fe": 4.0}, "net_spin_moment_μB_per_formula_unit": 4.03}, "without_it_on_the_same_k_points": {"sizes_of_spin_moments_μB": {"Fe": 4.0}, "net_spin_moment_μB_per_formula_unit": 4.03}, "list_of_orders": [{"order": "parallel spins", "energy_meV_per_magnetic_atom": 0}, {"order": "spins opposed in none of the Fe–Fe pairs at 6.99 Å and half at 10.07 Å", "energy_meV_per_magnetic_atom": 5.1}, {"order": "spins opposed in all of the Fe–Fe pairs at 6.99 Å and all at 10.07 Å", "energy_meV_per_magnetic_atom": 7.3}, {"order": "spins opposed in all of the Fe–Fe pairs at 6.99 Å and none at 10.07 Å", "energy_meV_per_magnetic_atom": 8.6}]}, "ground_state": {"method": "r²SCAN+U+rVV10", "program": "dft", "energy_above_hull_meV_per_atom": 11}, "notes_on_the_results": {"notes": ["By their coarse meshes of k-points, the list's energies can be several meV off.", "This is the lowest state found from ten collinear starts. The list's distances and energies, per Fe, are from rougher runs with fewer k-points, on the structure relaxed from parallel spins. With the full k-points, and relaxed only where that promised a gain, the best other state of short period (spins opposed in all of the pairs at 6.99 Å and all at 10.07 Å) lies 13.0 meV per Fe higher. An order that turns over less often, as with two layers up and two down, or unevenly, as with one spin in four, lies closer to parallel spins, at +5.7 meV per Fe with the full k-points, but isn't counted as the best other state. The list leaves out further states, from +11.3 up.", "The electrons with a U may settle in several states, and this is the lowest that a search found in this cell.", "It isn't a half-metal: the minority spin has a gap of 2.20 eV, but the bands that touch have opposite spins.", "The crystal comes out as a metal with its U, which suits insulators: a U favours moments, and an order of charges or orbitals that would open a gap can be missed."]}}